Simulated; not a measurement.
{"formula": "MgIn", "space_group": "P4/mmm", "property": "shifts of the vibrations at Γ with pressure", "method": {"name": "harmonic modes at Γ, from force constants by perturbation theory in r²SCAN, in cells with 2% less and more volume, with the shape and atoms relaxed", "program": "The DFT code, with our own scripts for the modes and their slopes", "known_error": "In our only test on a metal, Sb, the slope was nearly twice the measured one, while in 14 insulators without moments, half of 62 measured slopes, all under 10 cm⁻¹ per GPa, were met within 0.4."}, "notes": ["A Grüneisen parameter is −d ln ν/d ln V, and a slope is that times the frequency over the bulk modulus, both at zero pressure and 0 K.", "In our tests, two codes' Grüneisen parameters differed by up to 0.15 for lines above 170 cm⁻¹, and mostly by up to 0.4 for those from 90 to 150, and none under 90 was compared. For a line near 90 cm⁻¹ that pressure softens fast, they were −5.9 and −4.4.", "In our tests on 20 non-magnetic metals in r²SCAN, 1.5 times the k-points along each axis changed the highest line's Grüneisen parameter by 3% or less in 18, and by 10 and 14% in the other two.", "The k-points can move a metal's low modes far: in our tests a denser mesh raised one by half in one metal, and made a large imaginary one real in another."], "caution": "Some of these results are doubtful; see the notes after them.", "values": {"highest_mode_slope_cm-1_per_GPa": 8.2, "highest_mode_gruneisen_parameter": 1.93, "least_gruneisen_parameter_of_modes_from_50_cm-1": 1.9, "modes": [{"frequency_cm-1": 139, "symmetry": "Eu", "allowed_in": "infrared", "gruneisen_parameter": 1.9, "slope_cm-1_per_GPa": 5.6, "kinetic_energy_and_motion": "Mg 83%, In 17%"}, {"frequency_cm-1": 201, "symmetry": "A2u", "allowed_in": "infrared", "gruneisen_parameter": 1.93, "slope_cm-1_per_GPa": 8.2, "kinetic_energy_and_motion": "Mg 83%, In 17%"}], "bulk_modulus_GPa": 47, "percent_change_of_axes_for_1_percent_of_volume": {"a": 0.35, "c": 0.3}}, "structure": {"cell": {"a": 3.218, "c": 4.38}, "sites": [["Mg", "1a", 0, 0, 0], ["In", "1d", 0.5, 0.5, 0.5]], "relaxed_in": "r²SCAN", "starting_structure": "a measured one from the Crystallography Open Database"}, "ground_state": {"method": "r²SCAN", "program": "dft", "energy_above_hull_meV_per_atom": 0, "magnetic_order": "none"}, "notes_on_the_results": {"notes": ["If it's really a metal, free electrons largely hide the infrared lines.", "A separate calculation of its harmonic spectrum, by frozen waves, found no imaginary mode at its own wavevectors."]}, "run_times": {"this_property": ["r²SCAN relaxation in a fixed cell, 7 runs (2 atoms, 4,500 k-points, 1 step): 11 to 14 s each on 4 vCPUs (AMD EPYC), summing to 90 s.", "r²SCAN DFPT Γ-point phonons with their ground state, 3 runs (2 atoms, 4,400 k-points): 50 to 63 s each on 16 vCPUs (AMD EPYC), summing to 2.8 min.", "Together these used 51 vCPU-minutes."]}}